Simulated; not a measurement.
{"formula": "CsZnPuSe3", "space_group": "Cmcm", "property": "magnetic ground state among collinear orders", "method": {"name": "r²SCAN+rVV10", "program": "dft", "known_error": "On compounds of Ce, Yb and the actinides in our tests, it told rightly whether a magnet has a net moment or is an antiferromagnet in 29 of 41, and gave moments to 30 of 43 that have no magnetic order."}, "notes": ["The moments are spins alone, and a site's is that within a sphere whose radius is about 0.4 of its atom's shortest bond.", "A label such as Se2 counts that element's sites, in the structure's order.", "The values with spin–orbit coupling rest on a further run, with no atom moved and the spins started along c. All the others leave it out. A small change in an actinide's spin doesn't show that the coupling matters little.", "A partly filled 5f shell has several states in r²SCAN, and a calculation can end in one that is up to 0.1 eV per atom above the lowest, with another gap and another ranking of the magnetic orders.", "The moments on plutonium are the spins alone, without the orbital moment, which opposes the spin and is usually as large or larger. The real moments on plutonium, and their order, may be quite different, or they may vanish. With five 5f electrons plutonium's real moment is about 1 μB at most, and with six it is zero, so a larger spin here doesn't mean a larger real moment.", "r²SCAN puts the filled 5f levels of plutonium too high and the empty ones too low, so the real gap may be much wider than r²SCAN's."], "caution": "Some of these results are doubtful; see the notes after them.", "structure": {"cell": {"a": 4.203, "b": 15.701, "c": 11.191}, "sites": [["Cs", "4c", 0, 0.2595, 0.25], ["Zn", "4c", 0, 0.541, 0.25], ["Pu", "4a", 0, 0, 0], ["Se", "4c", 0, 0.9461, 0.25], ["Se", "8f", 0, 0.3793, 0.5642]], "relaxed_in": "r²SCAN+rVV10", "starting_structure": "a calculated one from the Alexandria database"}, "values": {"magnetic_order": "ferromagnetic", "kind_of_order_is_decided_in_this_method": false, "net_moment_μB_per_formula_unit": 5.0, "magnetisation_T": 0.32, "site_moments_μB": {"Pu": 4.83, "Se2": -0.05}, "with_spin_orbit": {"sizes_of_spin_moments_μB": {"Pu": 4.66}, "net_spin_moment_μB_per_formula_unit": 4.86}, "without_it_on_the_same_k_points": {"sizes_of_spin_moments_μB": {"Pu": 4.83}, "net_spin_moment_μB_per_formula_unit": 5.0}, "list_of_orders": [{"order": "parallel spins", "energy_meV_per_magnetic_atom": 0}, {"order": "spins opposed in none of the Pu–Pu pairs at 4.20 Å, none at 5.60 Å and all at 8.13 Å", "energy_meV_per_magnetic_atom": 0.0}, {"order": "spins opposed in none of the Pu–Pu pairs at 4.20 Å, half at 5.60 Å and all at 8.13 Å", "energy_meV_per_magnetic_atom": 1.8}, {"order": "spins opposed in none of the Pu–Pu pairs at 4.20 Å, half at 5.60 Å and none at 8.13 Å", "energy_meV_per_magnetic_atom": 1.9}, {"order": "spins opposed in all of the Pu–Pu pairs at 4.20 Å, all at 5.60 Å and half at 8.13 Å", "energy_meV_per_magnetic_atom": 14.5}]}, "ground_state": {"method": "r²SCAN+rVV10", "program": "dft", "energy_above_hull_meV_per_atom": 0}, "notes_on_the_results": {"notes": ["By their coarse meshes of k-points, the list's energies can be several meV off.", "The magnetic order is undecided, since the lowest states are too close to rank with confidence. One of them has opposed spins and no net moment, and the values are for another. The pairs that Se bridges at over 140° are Pu–Se–Pu at 5.60 Å (146°).", "This is the lowest state found from nine collinear starts. The list's distances and energies, per Pu, are from rougher runs with fewer k-points, on the structure relaxed from parallel spins. With the full k-points, and relaxed only where that promised a gain, the best other state lies within 0.1 meV per Pu of it. In the rougher runs, an opposed order at +1.9 meV per Pu has a gap in r²SCAN+rVV10 that is 0.20 eV wider than parallel spins'. The list leaves out further states, from +11.1 up."]}}